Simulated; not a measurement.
{"formula": "LiFeSiO4", "space_group": "Pc", "property": "band gap and magnetic moments under pressure", "method": {"name": "r²SCAN+U (U = 2.5 eV on Fe), from cells of slightly less and more volume with the shape and atoms relaxed, at 0 K", "program": "dft", "known_error": "In our tests of r²SCAN on nine mostly stiff crystals without moments, the gap's dE/d ln V was on average 1.0 eV from the measured one and its dE/dP 7 meV per GPa, though a soft crystal's error per GPa can be many times that, and those tests say nothing of a magnet's slopes."}, "notes": ["The remaining notes are on the crystal's structure and ground state.", "In our tests on oxides, the gap in r²SCAN with a U missed measured ones by 0.5 eV on average, and was about as often too wide as too narrow.", "r²SCAN+U can choose the wrong magnetic order, or give one to a crystal that really has none."], "values": {"gap_slope_with_pressure_meV_per_GPa": 20.9, "gap_slope_with_log_volume_eV": -1.22, "least_direct_gap_slope_with_log_volume_eV": -1.29, "log_moment_slope_with_log_volume": 0.02, "hydrostatic_bulk_modulus_GPa": 58.2}, "structure": {"cell": {"a": 4.966, "b": 5.541, "c": 7.764, "beta": 128.98}, "sites": [["Li", "2a", 0, 0.1655, 0], ["Fe", "2a", 0.2467, 0.336, 0.7478], ["Si", "2a", 0.7453, 0.3321, 0.251], ["O", "2a", 0.036, 0.1756, 0.473], ["O", "2a", 0.4001, 0.3614, 0.2317], ["O", "2a", 0.6331, 0.2065, 0.0235], ["O", "2a", 0.8987, 0.3979, 0.772]], "relaxed_in": "r²SCAN+U (U = 2.5 eV on Fe)", "starting_structure": "a calculated one from the Materials Project"}, "ground_state": {"method": "r²SCAN+U", "program": "dft", "energy_above_hull_meV_per_atom": 82, "band_gap_eV": 3.3, "magnetic_order": "antiferromagnetic"}, "notes_on_the_results": {"notes": ["With 2% less and more volume (steps of 0.02 in ln V), and the shape and atoms relaxed, in the same magnetic order, the pressure changes by +1.20 and −1.12 GPa, which is a bulk modulus of 58.2 GPa. Each 1% of volume changes a by 0.39%, b by 0.52% and c by 0.20%, and the angles too.", "The r²SCAN+U gap changes by +24 meV when squeezed and by −25 meV when stretched, so dE/d ln V is −1.22 eV and dE/dP is 20.9 meV per GPa.", "The least direct gap changes by +26 meV when squeezed and by −26 meV when stretched, so its dE/d ln V is −1.29 eV and its dE/dP is 22.2 meV per GPa.", "The integral of the spin density's size, which is 0.71 μB per atom, changes by −0.04% when squeezed and by +0.04% when stretched, so d ln m/d ln V is 0.02.", "The remaining notes are on the crystal's structure and ground state.", "Another structure of this formula, one from the Materials Project in space group R3, lies 62 meV per atom below the crystal."]}, "run_times": {"this_property": ["r²SCAN+U relaxation in a fixed cell, 7 runs (28 atoms, 120 k-points, spin-polarised): from 41 s (2 steps) to 67 s (5 steps) on 16 vCPUs (AMD EPYC), summing to 6.1 min.", "r²SCAN+U single point with band energies, 3 runs (28 atoms, 120 k-points, bands at 58 k-points, spin-polarised): 35 to 43 s each on 16 vCPUs (AMD EPYC), summing to 2.0 min.", "Together these used 2.2 vCPU-hours."]}}